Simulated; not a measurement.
{"formula": "CuAl3As2Se2", "space_group": "P-4m2", "property": "quasiparticle band gap", "method": {"name": "G₀W₀ from r²SCAN with the DFT code's correction for the incomplete basis, without phonons or spin–orbit coupling, but for the values that name the coupling", "program": "The DFT code, with the basis correction from", "known_error": "In our tests on 40 compounds of Cu, G₀W₀ from r²SCAN with the basis correction and the self-energy's diagonal alone missed 26 measured band gaps by 0.3 eV on average (by 14% in the median) and by 0.8 at worst, and was too wide in 6 and too narrow in 20. It lay from 0.19 eV below to 0.78 eV above the 14 measured optical gaps, which excitons can lower, and differed from them by 7% in the median. Spin–orbit coupling was included in those tests."}, "notes": ["For the gap with spin–orbit coupling, each band edge is moved as the coupling moves it in r²SCAN."], "structure": {"cell": {"a": 3.972, "c": 11.271}, "sites": [["Cu", "1a", 0, 0, 0], ["Al", "1d", 0, 0, 0.5], ["Al", "2f", 0.5, 0.5, 0.2469], ["As", "2g", 0, 0.5, 0.3728], ["Se", "2g", 0, 0.5, 0.8779]], "relaxed_in": "r²SCAN", "starting_structure": "a calculated one, made by putting other elements into a structure from the Materials Project or the Crystallography Open Database and relaxing it with the learned potential PET-OMat"}, "values": {"band_gap_eV": 2.28, "gap_type": "direct", "valence_top_at": "Γ", "conduction_bottom_at": "Γ", "least_direct_gap_eV": 2.28, "numerical_error_eV": 0.25, "quasiparticle_weight_at_valence_top": 0.72, "quasiparticle_weight_at_conduction_bottom": 0.79, "gap_between_the_same_states_in_r²SCAN_eV": 1.4, "gap_between_the_same_states_with_bare_exchange_eV": 9.6, "band_gap_with_spin_orbit_eV": 2.25, "least_direct_gap_with_spin_orbit_eV": 2.25}, "ground_state": {"method": "r²SCAN", "program": "dft", "energy_above_hull_meV_per_atom": 10, "band_gap_eV": 1.4, "magnetic_order": "none"}, "notes_on_the_results": {"notes": ["On 72 k-points, with the screening and the empty bands cut off at 100 eV, G₀W₀'s gap is an unconverged 1.71 eV between the final edge states. Extrapolating the mesh, from 36 and 72 points, changes that by +0.01 eV. The DFT code's own correction for the incomplete basis, taken from two further runs on that finer mesh, one without it and one with it and with the program's own choice of bands and screening cutoff, changes it by +0.56 eV. The numerical error is about ±0.25 eV, mostly from the basis. The basis's share of that error isn't measured for this crystal, but is taken as 40% of the correction, and at least 0.25 eV.", "The compact d levels of Cu converge very slowly with the basis in GW, so where they form a band edge, the gap rests on the DFT code's correction for that basis, and may be off by a few tenths of an eV.", "As is usual, this G₀W₀ takes only the self-energy's diagonal, and linearises the quasiparticle equation. The weights Z are from the runs without the basis correction.", "The DFT code gives the quasiparticle levels and their correction for the basis, and our own scripts extrapolate them in k-points and interpolate them onto a denser mesh of k-points."]}, "run_times": {"this_property": ["G₀W₀@r²SCAN quasiparticle energies with their ground state (8 atoms, 36 k-points, 449 bands, 100 eV screening cutoff): 44 s on 4 vCPUs (AMD EPYC).", "G₀W₀@r²SCAN quasiparticle energies with their ground state (8 atoms, 72 k-points, 449 bands, 100 eV screening cutoff): 27 s on 16 vCPUs (AMD EPYC).", "r²SCAN single point with band energies (8 atoms, 50 k-points, bands at 15 k-points): 6 s on 4 vCPUs (Intel Xeon 6975P-C).", "G₀W₀@r²SCAN quasiparticle energies without the basis correction, with their ground state (8 atoms, 72 k-points, 449 bands, 100 eV screening cutoff): 7.3 min on 4 vCPUs (Intel Xeon).", "G₀W₀@r²SCAN quasiparticle energies with the basis correction, with their ground state (8 atoms, 72 k-points, 282 bands, 100 eV screening cutoff): 4.5 min on 4 vCPUs (Intel Xeon).", "r²SCAN+SOC single point with band energies (8 atoms, 50 k-points, with a search for the band edges over many further k-points): 40 s on 4 vCPUs (Intel Xeon 6975P-C).", "Together these used 60 vCPU-minutes."]}}